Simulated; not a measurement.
{"formula": "C15H10ClNO2", "space_group": "P-1", "property": "band gap", "method": {"name": "HSE06, without phonons or spin–orbit coupling, but for the values that name the coupling", "program": "dft", "known_error": ""}, "notes": ["Coordinates of k are in the reciprocal axes of the conventional cell."], "structure": {"cell": {"a": 7.033, "b": 7.362, "c": 11.754, "alpha": 80.87, "beta": 85.05, "gamma": 80.78}, "sites": [["C", "2i", 0.0191, 0.1396, 0.112], ["C", "2i", 0.0559, 0.4361, 0.1618], ["C", "2i", 0.1336, 0.2531, 0.1503], ["C", "2i", 0.1332, 0.4948, 0.8654], ["C", "2i", 0.1699, 0.7916, 0.915], ["C", "2i", 0.2197, 0.0671, 0.5541], ["C", "2i", 0.227, 0.8814, 0.604], ["C", "2i", 0.2463, 0.6083, 0.9039], ["C", "2i", 0.2608, 0.1254, 0.4368], ["C", "2i", 0.2799, 0.7442, 0.534], ["C", "2i", 0.3136, 0.9856, 0.3696], ["C", "2i", 0.3243, 0.7968, 0.4173], ["C", "2i", 0.342, 0.1811, 0.1732], ["C", "2i", 0.384, 0.6885, 0.3244], ["C", "2i", 0.4095, 0.8345, 0.2147], ["H", "2i", 0.0779, -0.0033, 0.1029], ["H", "2i", 0.1462, 0.5251, 0.1896], ["H", "2i", 0.1925, 0.3513, 0.8592], ["H", "2i", 0.1923, 0.8462, 0.6954], ["H", "2i", 0.2572, 0.8805, 0.9455], ["H", "2i", 0.2548, 0.2715, 0.4026], ["H", "2i", 0.2873, 0.5987, 0.5699], ["H", "2i", 0.3928, 0.5521, 0.9255], ["H", "2i", 0.4068, 0.2821, 0.2098], ["H", "2i", 0.4236, 0.1542, 0.0927], ["O", "2i", 0.4076, 0.5219, 0.3231], ["O", "2i", 0.4556, 0.8025, 0.1172], ["N", "2i", 0.3645, 0.0051, 0.2508], ["Cl", "2i", 0.1572, 0.237, 0.6432]], "relaxed_in": "r²SCAN+rVV10", "starting_structure": "a measured one from the Crystallography Open Database"}, "values": {"band_gap_eV": 2.56, "gap_type": "direct", "valence_top_at": "zone-boundary point k = (0, 0.5, 0.5)", "conduction_bottom_at": "zone-boundary point k = (0, 0.5, 0.5)", "least_direct_gap_eV": 2.56, "band_gap_with_spin_orbit_eV": 2.56}, "ground_state": {"method": "r²SCAN+rVV10", "program": "dft", "energy_above_hull_meV_per_atom": 270, "band_gap_eV": 1.79, "magnetic_order": "none"}, "notes_on_the_results": {"notes": ["The conduction bands are as low at the zone-boundary point k = (0, 0.5, 0), to within 0.01 eV.", "Spin–orbit coupling doesn't change the gap in r²SCAN on this structure, and so is taken not to change HSE06's.", "The remaining notes are on the crystal's structure and ground state.", "Its volume ends 7% smaller than in the measured structure from which it began. The calculation leaves out thermal and zero-point expansion."]}, "run_times": {"this_property": ["HSE06 single point with band energies (58 atoms, 18 k-points, bands at 6 k-points): 29 s on 32 vCPUs (AMD EPYC).", "r²SCAN single point, 2 runs (58 atoms): 7 s (18 k-points) and 25 s (80 k-points) on 16 vCPUs (AMD EPYC).", "r²SCAN single point with band energies, 3 runs (58 atoms, 18 k-points): from 16 s (bands at 47 k-points) to 34 s (bands at 89 k-points) on 16 vCPUs, summing to 69 s.", "r²SCAN+SOC single point with band energies (58 atoms, 18 k-points, with a search for the band edges over many further k-points): 21 s on 16 vCPUs (AMD EPYC).", "Together these used 48 vCPU-minutes.", "Of these, the runs added for a study of the band edges with spin–orbit coupling (methods run: r²SCAN, r²SCAN+SOC) used 33 vCPU-minutes.", "A calculation may also rest on runs that weren't added for it."]}}